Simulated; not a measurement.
{"formula": "CdSe", "space_group": "Pm-3n", "property": "Bader charges", "method": {"name": "r²SCAN+rVV10, with Bader's analysis of the density", "program": "our DFT code", "known_error": "In our tests on over 100 crystals, our DFT code's and VASP's mean charges of an element differed by 0.01 e in the median, and by about 0.3 e at most, in perchlorates, where our DFT code's match a calculation with all the electrons."}, "notes": ["A Bader charge is not an oxidation state: in a salt it's usually smaller, and in an alloy it also counts how the atoms share the space.", "Our own script averages the atoms' charges, and gives any maximum of the density on a bond between two like atoms of a non-metal or metalloid to those atoms.", "The remaining notes are on the crystal's structure and ground state.", "The gap in r²SCAN+rVV10 is typically 20 to 30% too narrow, by our tests."], "caution": "The crystal's structure or ground state is in some doubt; see the notes after the results.", "structure": {"cell": {"a": 7.514}, "sites": [["Cd", "6c", 0.25, 0, 0.5], ["Se", "6d", 0.25, 0.5, 0]], "relaxed_in": "r²SCAN+rVV10", "starting_structure": "a calculated one from the Alexandria database"}, "values": {"mean_charges_e": {"Cd": 0.83, "Se": -0.83}, "mean_basin_volumes_Å3": {"Cd": 23.4, "Se": 37.2}}, "ground_state": {"method": "r²SCAN+rVV10", "program": "our DFT code", "energy_above_hull_meV_per_atom": 139, "magnetic_order": "none"}, "notes_on_the_results": {"notes": ["The basins leave out 14% of the cell, where the density is under 0.001 electrons per bohr³.", "The remaining notes are on the crystal's structure and ground state.", "The crystal lies 139 meV per atom above another structure of this formula, a measured one (COD 9016056) in space group P6_3mc."]}, "run_times": {"this_property": ["Our DFT code, r²SCAN+rVV10 single point with Bader charges (12 atoms, 5×5×5 k-mesh): 25 s on 4 vCPUs (AMD EPYC)."]}}